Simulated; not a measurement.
{"material": "HfO2 with La on 12.5% of the cation sites and compensating vacancies on 3.12% of the O sites, stress-free", "series": ["Fluorite oxides with 4 La on cation sites and 2 anion vacancies, in a cell of 32 formula units, stress-free: the host changes", "HfO2 with 4 X on cation sites and 2 anion vacancies, in a cell of 32 formula units, stress-free: the element X changes", "HfO2 with 2n La on cation sites and n anion vacancies, in a cell of 32 formula units, stress-free: the number n changes", "HfO2 with 4 La on cation sites and 2 anion vacancies, in a cell of 32 formula units, stress-free: the dopants' arrangement changes"], "method": "Plane-wave PAW DFT in our DFT code, with static nuclei, in a neutral periodic cell of 32 formula units, Hf28La4O62. Structures were searched with the learned potential PET-MAD, which also proposed the steps, and relaxed on r²SCAN+rVV10's forces at the k-point (¼, ¼, ¼). Values in r²SCAN, PBEsol and LDA are each relaxed again in that functional, on its own lattice, and HSE06's are single points on the r²SCAN+rVV10 structures. Energies, gaps and charges are taken on four k-points that include Γ, after a search for lower electronic states, which also tries spin in the main method, and in the others if the gap is narrow. A gap is between the last filled and the first empty level there, a defect's included. The smooth cutoff is centred at 570 eV, or 510 eV in HSE06. The cell's edges are free and its angles held. The polar phase's long axis is a, its polar and spacer layers alternate along b, and its polar axis is c. Space groups are those of the pure oxides. The starting state was tested for a plateau by relaxing its atoms further, towards 0.001 eV/Å, and then its cell if they moved, and any fall of over 0.5 meV per formula unit was kept. The reversed states and any minimum on a route weren't tested so. The cations are in one fixed quasi-random arrangement. Coordinations are Hoppe's effective ones, with their weighted bond lengths. The dopants' and vacancies' sites aren't searched again in the reversed state, so it can differ in energy. Uniform reversal is a climbing elastic band on which the rows of anions along c are held in step, as is the ions' net shift along a and b. The atoms are otherwise free. A barrier is its top over the starting state. That top wasn't tested for a second unstable direction, so a lower way may lie beside it. The polarisation is half the charge that a reversal moves along c, by Berry phases. Those phases, and the images' and the reversed state's energies, are at (¼, ¼, ¼). The steepest slope is the field along c at which the band's own path would run downhill throughout. Nothing is relaxed in a field, so it only estimates the intrinsic coercive field. Real films switch by nuclei and moving walls, at lower fields. The free path holds no atoms, and its barrier depends on the cell's size. It was searched with PET-MAD, on which its way between the saddles rests. The other methods have only the saddle that is highest in the main one.", "known_errors": ["The checks against measurements give mean differences, for r²SCAN+rVV10 unless another method is named. Our marks were set beforehand. A value's is in brackets, and changes between compositions or stresses have to be within 50% of their size, with 80% going the right way.", "The polarisation by the tetragonal route, against spontaneous ones inferred from Y-doped HfO2 films: 12% off on 3 values (mark 20%). This met our marks.", "That polarisation, against √3 times the remanent one of (111) HfO2 films with Ce, Y or Zr: 2.1 times as large on 5 values (mark 20%); the changes are 46% off; 2 of 2 go the right way. This missed our marks. A remanent value counts only the part of a film that is polar and switches.", "The steepest slope of a uniform reversal's energy against its polarisation, on the route where it's least, against the coercive fields along c of (111) HfO2 films with Ce, Y or Zr: 7.7 times as large on 5 values (mark 50%). This missed our marks. Films switch by nuclei and moving walls.", "Barriers have no measured values. Other dopants weren't checked, nor the effects of vacancies or strain.", "VASP's r²SCAN+rVV10 differs by 4% on 22 barriers (of 74 meV per formula unit on average).", "In undoped crystals, on 24 barriers (of 106 meV per formula unit on average), the differences from the RPA are 5% for r²SCAN+rVV10, 7% for r²SCAN, 5% for PBEsol, 9% for LDA and 12% for HSE06.", "The free path is searched twice, the second time harder, and the lower sound one is kept. ", "Our DFT code warns that the Berry phases' mesh is coarse, but 2×2×4 k-points changed 15 polarisations by 0.3% at most.", "Another quasi-random arrangement of the dopants changed 48 uniform barriers by 11% on average, and 37 meV per formula unit at most."], "starting_state": {"r²SCAN+rVV10": {"a_b_c_A": [5.269, 5.094, 5.146], "volume_per_cation_site_A3": 34.52, "by_element": {"La": {"coordination": 7.4, "bond_A": 2.442, "bader_charge_e": 2.15}, "Hf": {"coordination": 6.4, "bond_A": 2.124, "bader_charge_e": 2.72}, "O": {"coordination": 3.2, "bond_A": 2.137, "bader_charge_e": -1.37}}, "mean_anion_shifts_from_fluorite_A": {"tetragonal_along_a": 0.316, "polar_along_c": 0.217, "antipolar_along_c": 0.221}}, "gap_eV": {"r²SCAN+rVV10": 4.49, "HSE06": 5.64}}, "uniform_reversal": {"by the tetragonal structure": {"motion": "The threefold oxygens go back through their fluorite sites, and the same layers end polar.", "no_band_to_a_reversed_state": "In r²SCAN+rVV10 the reversed state relaxed to a structure nearer to the tetragonal phase. It ended 0.39 Å rms from the pure tetragonal phase, with 5 atoms over 0.7 Å from its sites, and 21% of the way to the antipolar phase."}, "with the layers changing roles": {"motion": "The spacer layers turn polar as the polar ones turn into spacers. Halfway is the Pbcn structure, or the tetragonal one where the antipolar shift vanishes.", "no_band_to_a_reversed_state": "In r²SCAN+rVV10 the reversed state distorted past our own limits for counting it as that phase, or changed its variant. It ended 0.33 Å rms from the pure polar phase, with 5 atoms over 0.7 Å from its sites, and 36% of the way to the tetragonal phase."}, "across the cation planes": {"motion": "The threefold oxygens go on through a plane of cations, by the Pbcm structure. That moves charge the opposite way to the other two routes.", "barrier_meV_per_formula_unit": {"r²SCAN+rVV10": 184.9, "r²SCAN": 188.6, "PBEsol": 178.2, "LDA": 185.1, "HSE06": 200.4}, "polarisation_uC_per_cm2": {"r²SCAN+rVV10": 74.2, "r²SCAN": 74.9, "PBEsol": 74.5, "LDA": 75.0}, "reversed_state's_energy_meV_per_formula_unit": {"r²SCAN+rVV10": 55.2, "r²SCAN": 51.6, "PBEsol": 48.6, "LDA": 54.2}, "no_field": "In r²SCAN+rVV10, r²SCAN, PBEsol and LDA the band takes another way, or is too irregular for one.", "r²SCAN+rVV10": {"anions'_mean_travel_against_the_cations_A": 0.816, "effective_charge_of_an_anion_over_that_travel_e": -2.02, "images": {"charge_switched_uC_per_cm2": [0.0, 5.2, 12.4, 20.6, 31.0, 44.0, 58.6, 73.6, 87.3, 99.5, 111.4, 122.8, 132.7, 136.7, 139.7, 146.2, 148.3], "energy_meV_per_formula_unit": [0.0, 7.5, 31.8, 63.7, 95.4, 130.8, 164.4, 181.1, 184.8, 180.8, 162.6, 132.3, 116.2, 97.5, 111.2, 77.4, 55.2], "largest_force_left_eV_per_A": 0.07}}, "top": {"r²SCAN+rVV10": {"a_b_c_A": [5.329, 5.029, 5.123], "volume_per_cation_site_A3": 34.32, "by_element": {"La": {"coordination": 7.2, "bond_A": 2.433, "bader_charge_e": 2.15}, "Hf": {"coordination": 6.0, "bond_A": 2.11, "bader_charge_e": 2.7}, "O": {"coordination": 3.0, "bond_A": 2.119, "bader_charge_e": -1.36}}, "mean_anion_shifts_from_fluorite_A": {"tetragonal_along_a": 0.358, "polar_along_c": 0.695, "antipolar_along_c": 0.684}}, "gap_eV": {"r²SCAN+rVV10": 3.49, "HSE06": 4.55}}}}, "lowest_free_path_found": {"search": "PET-MAD relaxed 2 paths, towards 1 reversed state. The one that was kept, by its r²SCAN+rVV10 top, began as the route across the cation planes, taken by single rows of oxygen. It has 18 high summits in PET-MAD, of which r²SCAN+rVV10 refined 1.", "barrier_meV_per_formula_unit": {"r²SCAN+rVV10": 88.8, "r²SCAN": 86.8, "PBEsol": 84.5, "LDA": 92.1, "HSE06": 88.0}, "r²SCAN+rVV10": {"barrier_eV_per_cell": 2.84, "barrier_over_the_lowest_uniform_one": 0.48, "rows_of_oxygen_at_the_top": {"under a fifth of the way": 0, "on their way": 2, "over four fifths of the way": 6}}, "top": {"r²SCAN+rVV10": {"a_b_c_A": [5.323, 5.08, 5.132], "volume_per_cation_site_A3": 34.69, "by_element": {"La": {"coordination": 6.9, "bond_A": 2.401, "bader_charge_e": 2.15}, "Hf": {"coordination": 6.3, "bond_A": 2.121, "bader_charge_e": 2.71}, "O": {"coordination": 3.1, "bond_A": 2.133, "bader_charge_e": -1.36}}, "mean_anion_shifts_from_fluorite_A": {"tetragonal_along_a": 0.283, "polar_along_c": 0.864, "antipolar_along_c": 0.864}}, "gap_eV": {"r²SCAN+rVV10": 3.89, "HSE06": 4.99}}}, "changes": {"from": "HfO2, stress-free", "the barrier to uniform reversal across the cation planes, in meV per formula unit": {"r²SCAN+rVV10": 17.2, "r²SCAN": 6.6, "PBEsol": 7.7, "LDA": 18.9, "HSE06": 0.3, "methods_agree_on_the_sign": "too close to tell"}, "the barrier on the lowest free path found, in meV per formula unit": {"methods_agree_on_the_sign": "yes"}, "the polarisation that reverses across the cation planes, in μC/cm²": {"r²SCAN+rVV10": 6.0, "r²SCAN": 5.6, "PBEsol": 6.8, "LDA": 7.6, "methods_agree_on_the_sign": "yes"}}, "r²SCAN+rVV10_structure_at_the_top_across_the_cation_planes": {"cell_A": [[10.657, 0.0, 0.0], [0.0, 10.058, 0.0], [0.0, 0.0, 10.246]], "fractional_positions": {"La": "0.9951 0.9954 0.9754; 0.2482 0.4941 0.2121; 0.4998 0.4913 0.4595; 0.4938 0.7557 0.7217", "Hf": "0.0120 0.0093 0.4779; 0.9826 0.2467 0.2191; 0.9824 0.2408 0.7063; 0.0094 0.5238 0.9760; 0.0252 0.5111 0.4699; 0.9873 0.7334 0.2257; 0.9787 0.7270 0.7281; 0.2341 0.0149 0.2024; 0.2084 0.9967 0.7389; 0.2544 0.2403 0.9591; 0.2534 0.2210 0.4611; 0.2327 0.5152 0.7273; 0.2714 0.7495 0.9660; 0.2576 0.7378 0.4796; 0.5215 0.0192 0.9500; 0.5096 0.0039 0.4546; 0.4902 0.2420 0.2042; 0.4756 0.2374 0.7332; 0.5149 0.5170 0.9869; 0.4870 0.7484 0.2140; 0.7375 0.0214 0.2371; 0.7451 0.9983 0.7267; 0.7644 0.2410 0.9814; 0.7861 0.2608 0.4618; 0.7341 0.5150 0.2325; 0.7330 0.5071 0.6980; 0.7610 0.7222 0.9549; 0.7649 0.7391 0.4706", "O": "0.1316 0.1736 0.1022; 0.1184 0.1418 0.3439; 0.1244 0.1454 0.5995; 0.1146 0.1590 0.8400; 0.0463 0.4269 0.2565; 0.1997 0.4136 0.4903; 0.0558 0.4196 0.7167; 0.1733 0.4207 0.9786; 0.1161 0.6596 0.0919; 0.1197 0.6608 0.3538; 0.1161 0.6492 0.5993; 0.1230 0.6431 0.8451; 0.0596 0.9182 0.2144; 0.1838 0.9216 0.5121; 0.0346 0.9215 0.7300; 0.2005 0.9367 0.9617; 0.3749 0.1107 0.0949; 0.3546 0.0747 0.3484; 0.4132 0.1582 0.5691; 0.3654 0.1025 0.8470; 0.3636 0.3241 0.3301; 0.3154 0.3362 0.7727; 0.4132 0.3466 0.0372; 0.3842 0.6236 0.0858; 0.3733 0.6451 0.3385; 0.3510 0.6051 0.5947; 0.3723 0.5906 0.8506; 0.3130 0.8413 0.1886; 0.4215 0.8461 0.5085; 0.2867 0.8233 0.7617; 0.4527 0.8403 0.9728; 0.6222 0.1341 0.0893; 0.6204 0.1659 0.3544; 0.6249 0.1853 0.8428; 0.5551 0.4331 0.2211; 0.7080 0.4373 0.4498; 0.5569 0.4041 0.6778; 0.6792 0.4123 0.0055; 0.6253 0.6590 0.0953; 0.6285 0.6663 0.3410; 0.6387 0.6465 0.5910; 0.6299 0.6121 0.8488; 0.5597 0.9291 0.2697; 0.6814 0.9306 0.5184; 0.5537 0.9878 0.7355; 0.6992 0.9205 0.9461; 0.8564 0.1138 0.1098; 0.8763 0.1026 0.3510; 0.8687 0.0955 0.5946; 0.8604 0.1312 0.8388; 0.8067 0.3292 0.2550; 0.9613 0.3201 0.4802; 0.8004 0.3238 0.6700; 0.9308 0.3403 0.0157; 0.8658 0.6058 0.1036; 0.8767 0.6085 0.3514; 0.8777 0.6005 0.5938; 0.8664 0.5716 0.8405; 0.8134 0.8444 0.2430; 0.9329 0.8347 0.4921; 0.7922 0.8099 0.7379; 0.9407 0.7807 0.9428"}}, "notes_on_the_results": {"doubts": ["On the route across the cation planes, in r²SCAN+rVV10, r²SCAN, PBEsol and LDA, an atom ends on another site than its own, as when it fills a vacancy. That hop is part of the route's energies and of the charge that it moves."]}, "run_times": ["tighter r²SCAN+rVV10 relaxations of the phases in our DFT code, 13 runs (94 atoms): 64 to 204 s each on 8 vCPUs (AMD EPYC, Intel Xeon).", "one route's r²SCAN+rVV10 relaxations and elastic bands in our DFT code, with starts and steps from PET-MAD, 3 runs (94 atoms): 236 to 1,135 s each on 8 vCPUs (AMD EPYC).", "a search for paths with PET-MAD, and its r²SCAN+rVV10 saddles in our DFT code, 2 runs (94 atoms): 525 to 765 s each on 16 vCPUs (AMD EPYC).", "r²SCAN+rVV10 single points in our DFT code, with a search for lower electronic states and Bader charges (94 atoms): 560 s on 16 vCPUs (AMD EPYC).", "the phases, bands and saddle relaxed again in r²SCAN, in our DFT code, with steps from PET-MAD (94 atoms): 1,114 s on 8 vCPUs (AMD EPYC).", "tighter r²SCAN relaxations of the phases in our DFT code (94 atoms): 271 s on 8 vCPUs (AMD EPYC).", "r²SCAN single points in our DFT code, with a search for lower electronic states (94 atoms): 281 s on 16 vCPUs (AMD EPYC).", "the phases, bands and saddle relaxed again in PBEsol, in our DFT code, with steps from PET-MAD (94 atoms): 1,312 s on 8 vCPUs (AMD EPYC).", "tighter PBEsol relaxations of the phases in our DFT code (94 atoms): 227 s on 8 vCPUs (Intel Xeon).", "PBEsol single points in our DFT code, with a search for lower electronic states (94 atoms): 75 s on 16 vCPUs (AMD EPYC).", "the phases, bands and saddle relaxed again in LDA, in our DFT code, with steps from PET-MAD (94 atoms): 895 s on 8 vCPUs (AMD EPYC).", "tighter LDA relaxations of the phases in our DFT code (94 atoms): 192 s on 8 vCPUs (Intel Xeon).", "LDA single points in our DFT code, with a search for lower electronic states (94 atoms): 61 s on 16 vCPUs (AMD EPYC).", "HSE06 single points in our DFT code, with a search for lower electronic states (94 atoms): 67 s on one H200.", "r²SCAN+rVV10 single points in our DFT code, with a search for lower electronic states and Berry phases (94 atoms): 428 s on 16 vCPUs (AMD EPYC).", "r²SCAN single points in our DFT code, with a search for lower electronic states and Berry phases (94 atoms): 413 s on 16 vCPUs (AMD EPYC).", "PBEsol single points in our DFT code, with a search for lower electronic states and Berry phases (94 atoms): 135 s on 16 vCPUs (AMD EPYC).", "LDA single points in our DFT code, with a search for lower electronic states and Berry phases (94 atoms): 119 s on 16 vCPUs (AMD EPYC).", "r²SCAN+rVV10 single points in our DFT code, with a search for lower electronic states, 2 runs (94 atoms): 102 to 157 s each on 16 vCPUs (AMD EPYC, Intel Xeon)."]}